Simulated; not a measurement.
{"formula": "BaAlB4O8(OH)·H2O", "space_group": "C2/c", "property": "spin–orbit splittings at the band edges", "method": {"name": "r²SCAN with spin–orbit coupling", "program": "dft", "known_error": "In our tests on 11 semiconductors with no atom heavier than tellurium, r²SCAN's split-off energies were typically 5% under the measured ones (in Carrier and Wei, arXiv:cond-mat/0403409), while its gaps are usually too narrow, and its spin splittings have had only one test against measurement (Sakano et al., arXiv:1205.3005)."}, "notes": ["The bands, and so the gap, were made self-consistent with spin–orbit coupling, with no atom moved.", "The crystal has an inversion, which with time reversal keeps every level twofold, so no band's spins are split.", "Coordinates of k are in the reciprocal axes of the conventional cell.", "The remaining notes are on the crystal's structure and ground state.", "The gap in r²SCAN is typically 20 to 30% too narrow, by our tests."], "structure": {"cell": {"a": 12.424, "b": 7.13, "c": 19.175, "beta": 107.82}, "sites": [["Ba", "8f", 0.2019, 0.1833, 0.1013], ["Al", "8f", 0.1487, 0.1869, 0.4428], ["H", "8f", 0.0396, 0.2075, 0.2015], ["H", "8f", 0.1003, 0.0767, 0.7949], ["H", "8f", 0.1531, 0.1859, 0.7419], ["B", "8f", 0.0052, 0.4943, 0.0776], ["B", "8f", 0.054, 0.1813, 0.9291], ["B", "8f", 0.1516, 0.2532, 0.602], ["B", "8f", 0.166, 0.2341, 0.2961], ["O", "8f", 0.0214, 0.3129, 0.4377], ["O", "8f", 0.0547, 0.1234, 0.5878], ["O", "8f", 0.0804, 0.3723, 0.9302], ["O", "8f", 0.1054, 0.1769, 0.3398], ["O", "8f", 0.1156, 0.45, 0.5981], ["O", "8f", 0.1217, 0.2321, 0.2205], ["O", "8f", 0.1295, 0.1975, 0.7862], ["O", "8f", 0.1437, 0.0645, 0.9508], ["O", "8f", 0.2122, 0.2157, 0.549], ["O", "8f", 0.2239, 0.2048, 0.6765]], "relaxed_in": "r²SCAN", "starting_structure": "a calculated one from the Materials Project"}, "values": {"r²SCAN_gap_without_the_coupling_eV": 6.14, "r²SCAN_gap_with_the_coupling_eV": 6.14, "valence_top_at": "near k = (1, 0.17, −0.08)", "conduction_bottom_at": "Γ", "valence_spin_splitting_meV": 0, "valence_spin_splitting_coefficient_α_eV_Å": 0, "conduction_spin_splitting_meV": 0, "conduction_spin_splitting_coefficient_α_eV_Å": 0}, "ground_state": {"method": "r²SCAN", "program": "dft", "energy_above_hull_meV_per_atom": 3, "magnetic_order": "none"}, "notes_on_the_results": {"notes": ["Without the coupling, neither edge is a threefold level that lies clear of the other bands, so no split-off energy is given."]}, "run_times": {"this_property": ["r²SCAN+SOC single point with band energies (76 atoms, 15 k-points, with a search for the band edges over many further k-points): 56 s on 16 vCPUs (AMD EPYC)."]}}